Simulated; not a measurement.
{"formula": "PtSiSb", "space_group": "Pbca", "property": "doping limits", "method": {"name": "r²SCAN supercells of the charged native defects, at one k-point, corrected for their size, and set against HSE06's band edges", "program": "VASP 6.6.1, with our DFT code for the band edges and the permittivity, and pydefect 0.10.1 for the correction", "known_error": "Where two crystals' limits differed by 0.75 eV or more, the one with the lower value had reached the higher measured carrier density in 26 of 26 p-type pairs, mostly against three oxides, and 36 of 47 n-type ones, and in wide gaps the limits can be too hopeful by 0.7 eV or more."}, "notes": ["A limit is the Fermi level at which the first of these native defects costs nothing, and says nothing of whether a dopant dissolves or is shallow."], "caution": "The crystal's structure or ground state is in some doubt; see the notes after the results.", "values": {"host_band_gap_eV": 0.38, "p_type_limit_above_valence_band_eV": -0.6, "n_type_limit_below_conduction_band_eV": -0.48, "growth_for_these_limits": "the best for each doping"}, "structure": {"cell": {"a": 6.358, "b": 6.375, "c": 11.552}, "sites": [["Pt", "8c", 0.0114, 0.1188, 0.1064], ["Si", "8c", 0.1449, 0.7344, 0.5739], ["Sb", "8c", 0.1161, 0.0066, 0.3271]], "relaxed_in": "r²SCAN", "starting_structure": "a measured one from the Crystallography Open Database"}, "ground_state": {"method": "r²SCAN", "program": "our DFT code", "energy_above_hull_meV_per_atom": 0, "magnetic_order": "none"}, "notes_on_the_results": {"notes": ["The limits are from vacancies of Pt, Si and Sb; interstitial Pt, Si and Sb; the antisites Pt on Si, Pt on Sb, Si on Pt, Si on Sb, Sb on Pt and Sb on Si. Net charges are in brackets, with any spin. The elements' usual charges are no guide here, so each is taken with its electrons paired at growing charges of both signs, up to one that is too great for it, and beyond 4 only as far as its ions' full charges lead. Unpaired electrons are tried where one of those states has a level for them. A listed state needn't be the defect's stable one anywhere in the gap, and at a high charge may include carriers that the host traps beside it. A defect that rebuilds its bonds in a way that wasn't calculated may cost less, which would make a limit too hopeful. The supercell has 96 atoms, and its images lie 12.8 Å apart. There, at one mean-value k-point, away from Γ, VASP relaxed 137 defect structures with PBEsol, and then, with r²SCAN, each defect's best at each charge that it held. A relaxation stops, often at its first step in the second functional, once it is predicted to gain under 4 meV more in the first or 8 meV in the second, and that gain is counted. One that runs out of steps may have up to 50 meV left. The size correction (after Kumagai and Oba) uses a static permittivity of 27 to 30 by axis, from our DFT code's perturbation theory with r²SCAN. That functional gives this crystal a direct gap of only 0.39 eV, so the permittivity is a rough one, from a coarse k-mesh that avoids the points of high symmetry.", "Aligned by the mean electrostatic potential, HSE06's valence-band top lies 0.17 eV below r²SCAN's, and its conduction-band bottom level with r²SCAN's, whose gap is 0.21 eV with the supercell's settings. These values leave out spin–orbit coupling, which widens the ground state's gap by 0.02 eV. The chemical potentials are bounded by the crystal's competing phases, calculated in our DFT code with r²SCAN at 0 K. Any lower form of its own formula is ignored.", "p-type limit: −0.60 eV, counted from the valence-band top into the gap, and so inside the band. Only with the Fermi level there would Sb on Si (+) cost nothing. This is in the growth that favours p-type doping most, with chemical potentials, counted from the elements at 0 K, of −1.38 eV for Pt, 0.00 eV for Si and −0.18 eV for Sb, in equilibrium with elemental Si and solid PtSi from the Materials Project.", "In that growth, with the Fermi level at the valence-band top, the formation energies, in the order in which the donors would pin it, are 0.60 eV for Sb on Si (+), 2.52 eV for interstitial Si (4+), 3.02 eV for interstitial Pt (4+), 3.12 eV for Sb on Pt (4+, spin 1/2), 3.20 eV for Si on Pt (4+), 2.57 eV for interstitial Si (3+, spin 1/2), 2.58 eV for Sb on Pt (3+), 2.60 eV for Si on Pt (3+, spin 1/2), 2.68 eV for interstitial Pt (3+, spin 1/2), 2.37 eV for Si on Pt (2+, spin 1), 2.45 eV for interstitial Pt (2+), 2.56 eV for interstitial Si (2+), 2.61 eV for Sb on Pt (2+, spin 1/2), 4.37 eV for interstitial Sb (3+), 2.19 eV for Si on Pt (+, spin 1/2), 4.86 eV for interstitial Sb (2+, spin 1/2), 2.59 eV for the Sb vacancy (+), 2.78 eV for Sb on Pt (+), 3.07 eV for Pt on Sb (+) and 5.04 eV for interstitial Sb (+). Where a defect costs more at a greater charge, by these energies it never takes that charge with the Fermi level in the gap. Sb on Si (+) has 3 Pt at 2.57 to 2.60 Å and 1 Sb at 2.75 Å, where Si had 3 Pt at 2.41 to 2.44 Å and 1 Sb at 2.61 Å.", "n-type limit: −0.48 eV, counted from the conduction-band bottom into the gap, and so inside the band. Only with the Fermi level there would Si on Sb (−) cost nothing. This is in the growth that favours n-type doping most, with chemical potentials, counted from the elements at 0 K, of −1.52 eV for Pt, 0.00 eV for Si and −0.04 eV for Sb, in equilibrium with elemental Si and solid PtSb₂ from the Materials Project.", "In that growth, with the Fermi level at the conduction-band bottom, the formation energies, in the order in which the acceptors would pin it, are 0.48 eV for Si on Sb (−), 3.22 eV for the Si vacancy (4−), 2.82 eV for the Si vacancy (3−, spin 1/2), 3.45 eV for the Sb vacancy (3−), 3.52 eV for Pt on Sb (3−), 2.60 eV for the Si vacancy (2−), 2.64 eV for Si on Pt (2−), 3.00 eV for the Pt vacancy (2−), 3.11 eV for the Sb vacancy (2−, spin 1/2), 3.24 eV for Pt on Sb (2−, spin 1/2), 3.61 eV for Pt on Si (2−), 2.43 eV for Si on Pt (−, spin 1/2), 2.51 eV for the Si vacancy (−, spin 1/2), 2.85 eV for the Pt vacancy (−, spin 1/2), 2.93 eV for the Sb vacancy (−), 3.08 eV for Pt on Sb (−), 3.13 eV for Sb on Pt (−) and 3.51 eV for Pt on Si (−, spin 1/2). Where a defect costs more at a greater charge, by these energies it never takes that charge with the Fermi level in the gap. Si on Sb (−) has 1 Si at 2.42 Å and 3 Pt at 2.61 Å, where Sb had 1 Si at 2.61 Å and 3 Pt at 2.72 Å.", "The Pt vacancy (2+), the Pt vacancy (+), the Si vacancy (2+), the Si vacancy (+), the Sb vacancy (3+), the Sb vacancy (2+), Pt on Si (2+), Pt on Si (+), Pt on Sb (3+), Pt on Sb (2+), Si on Sb (+), Sb on Si (3+) and Sb on Si (2+) are left out, since each doesn't hold that charge here, and takes electrons from the valence band or from distant atoms. The Pt vacancy (4−), the Pt vacancy (3−), interstitial Pt (2−), interstitial Pt (−), interstitial Si (2−), interstitial Si (−), interstitial Sb (−), Pt on Si (4−), Pt on Si (3−), Si on Pt (4−), Si on Pt (3−), Si on Sb (3−), Si on Sb (2−), Sb on Pt (3−), Sb on Pt (2−) and Sb on Si (−) are left out, since each doesn't hold that charge here, and gives electrons to the conduction band or to distant atoms. Whether a defect holds a charge was tested only in PBEsol or r²SCAN, so a state that is left out might be held with the Fermi level between r²SCAN's band edge and HSE06's. The p-type limit lies beyond r²SCAN's own band edge, so such a state could pin the Fermi level sooner. A hole or an electron in a wide orbital that is made of a band's own states is taken to move with that band's edge from r²SCAN to HSE06. The formation energies above include that change, which is 0.35 eV for interstitial Pt (4+), 0.17 eV for interstitial Pt (3+, spin 1/2), 0.35 eV for Pt on Sb (+), 0.17 eV for Si on Pt (2+, spin 1), 0.70 eV for Si on Pt (4+), 0.35 eV for Si on Pt (3+, spin 1/2) and 0.35 eV for Sb on Pt (4+, spin 1/2).", "The remaining notes are on the crystal's structure and ground state.", "The ground state's band edges weren't searched for again with spin–orbit coupling, so its gap with that may be too wide.", "Without spin–orbit coupling, a narrow gap in r²SCAN of a compound of Sb, Te, Hg or Tl can be too wide as well as too narrow."]}, "run_times": {"this_property": ["Our DFT code, r²SCAN single point (24 atoms, 18 k-points): 10 s on 4 vCPUs (AMD EPYC).", "Our DFT code, HSE06 single point with band energies, 3 runs (24 atoms, 54 k-points): from 5.7 min (bands at 14 k-points) to 9.5 min (bands at 15 k-points) on 32 vCPUs (AMD EPYC), summing to 22 min.", "Our DFT code, r²SCAN single point with band energies (24 atoms, 75 k-points, bands at 4 k-points): 38 s on 4 vCPUs (AMD EPYC).", "Our DFT code, r²SCAN DFPT permittivity and Born charges with their ground state (24 atoms, 18 k-points): 25 min on 4 vCPUs (AMD EPYC).", "Our DFT code, r²SCAN DFPT Γ-point phonons with their ground state (24 atoms, 18 k-points): 31 min on 16 vCPUs (AMD EPYC).", "pydefect, finite-size charge corrections, 179 runs: 2 to 4 s each on 4 vCPUs, summing to 6.4 min.", "Its runs, timed or not, include those on the perfect crystal, and any on an element, but not those behind its hull of competing phases."]}}